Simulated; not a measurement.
{"formula": "Ba4AlBi4", "space_group": "P4_2/nmc", "property": "Bader charges", "method": {"name": "r²SCAN+rVV10, with Bader's analysis of the density", "program": "our DFT code", "known_error": "In our tests on over 100 crystals, our DFT code's and VASP's mean charges of an element differed by 0.01 e in the median, and by about 0.3 e at most, in perchlorates, where our DFT code's match a calculation with all the electrons."}, "notes": ["A Bader charge is not an oxidation state: in a salt it's usually smaller, and in an alloy it also counts how the atoms share the space.", "Our own script averages the atoms' charges, and gives any maximum of the density on a bond between two like atoms of a non-metal or metalloid to those atoms.", "Electrons between the atoms, as in an electride, count as an atom's unless the density has a maximum there.", "The values leave out spin–orbit coupling."], "caution": "The crystal's structure or ground state is in some doubt; see the notes after the results.", "structure": {"origin_choice": 2, "cell": {"a": 10.108, "c": 7.29}, "sites": [["Ba", "8g", 0.25, 0.0142, 0.5524], ["Al", "2a", 0.75, 0.25, 0.75], ["Bi", "8g", 0.25, 0.5168, 0.0444]], "relaxed_in": "r²SCAN+rVV10", "starting_structure": "a calculated one from the Alexandria database"}, "values": {"mean_charges_e": {"Ba": 1.28, "Al": 1.2, "Bi": -1.58}, "mean_basin_volumes_Å3": {"Ba": 31.7, "Al": 13.2, "Bi": 58.1}}, "ground_state": {"method": "r²SCAN+rVV10", "program": "our DFT code", "energy_above_hull_meV_per_atom": 43, "magnetic_order": "none"}, "notes_on_the_results": {"notes": ["The remaining notes are on the crystal's structure and ground state.", "Spin–orbit coupling takes the ground state's density of states at the Fermi level from 0.60 to 0.43 per eV per atom. So large a change may come from a sharp peak, and is then unreliable."]}, "run_times": {"this_property": ["Our DFT code, r²SCAN+rVV10 single point with Bader charges (18 atoms, 175 k-points): 28 s on 16 vCPUs (AMD EPYC)."]}}